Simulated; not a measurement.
{"formula": "Sc2AlSi2", "space_group": "P4/mbm", "property": "electron–phonon coupling and superconductivity", "method": {"name": "Harmonic phonons and their coupling to the electrons by linear response in r²SCAN, without spin–orbit coupling, and then the isotropic Eliashberg equations, with an assumed μ* of 0.13, the conventional value (arXiv:cond-mat/9604124), which we take at the phonons' root mean square energy", "program": "dft", "known_error": "In our tests on 39 superconductors it gave 0.3 to 5.5 times the measured transition temperature, and typically 1.3 times, on 20 its λ was typically 1.5 times the value inferred from experiment, and a few metals that hardly superconduct, or don't, got transitions of up to 12 K."}, "notes": ["The mesh of phonons stands for a supercell 12 Å wide. The electrons' smearing of 0.4 eV, with which the phonons were calculated, can hide a weak charge-density wave. For the sums over the Fermi surface, the phonons and their coupling were interpolated onto a much denser mesh.", "With an eighth of the points on the mesh for the Fermi surface, λ comes out within 1%. The full mesh's density of states is within 3% of the converged one. The phonons' own mesh wasn't refined. At q = (0.5, 0, 0) and q = (0.5, 0, 0.5) in the reciprocal axes of the cell that is given, where a distortion would double the primitive cell, the phonons are merely interpolated, so an instability there could be missed.", "A transition temperature of zero means that none was found down to 0.1 K."], "values": {"electron_phonon_coupling_lambda": 0.27, "lambda_by_the_element_that_moves": {"Sc": 0.11, "Al": 0.05, "Si": 0.1}, "three_lowest_branches_share_of_lambda_percent": 14, "most_strongly_coupled_share_of_the_zone_that_gives_half_of_lambda_percent": 43, "superconducting_temperature_K": 0.0, "superconducting_temperature_at_other_mu_star_K": {"0.10": 0, "0.16": 0}, "superconducting_temperature_anisotropic_K": 0.0, "sommerfeld_coefficient_with_phonon_enhancement_mJ_per_K2_per_mol_of_formula_units": 4.6, "states_of_both_spins_at_fermi_level_per_eV_per_atom": 0.31, "plasma_energy_eV": 3.3, "root_mean_square_fermi_speed_1e6_m_per_s": 0.49, "coupling_weighted_logarithmic_mean_phonon_energy_meV": 28, "coupling_weighted_root_mean_square_phonon_energy_meV": 32, "lambda_times_mean_square_phonon_energy_meV2": 280, "phonon_energy_below_which_half_of_lambda_lies_meV": 27, "highest_phonon_energy_meV": 54}, "structure": {"cell": {"a": 6.585, "c": 3.998}, "sites": [["Sc", "4g", 0.1759, 0.6759, 0], ["Al", "2b", 0, 0, 0.5], ["Si", "4h", 0.374, 0.874, 0.5]], "relaxed_in": "r²SCAN", "starting_structure": "a calculated one from the Materials Project"}, "ground_state": {"method": "r²SCAN", "program": "dft", "energy_above_hull_meV_per_atom": 0, "magnetic_order": "none"}, "run_times": {"this_property": ["r²SCAN single point, 2 runs (10 atoms): 4 s (48 k-points) and 17 s (504 k-points) on 4 vCPUs.", "r²SCAN relaxation (10 atoms, 216 k-points, 3 steps): 9 s on 4 vCPUs (AMD EPYC).", "r²SCAN DFPT electron–phonon coupling with its ground state, Boltzmann resistivity and Eliashberg equations (10 atoms, 216 k-points, 8-point q-mesh, 4,096-point fine k- and q-mesh): 46 min on 16 vCPUs (AMD EPYC).", "Together these used 12 vCPU-hours."]}}